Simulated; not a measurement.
{"formula": "YZr2Ti2", "space_group": "P4/mbm", "property": "orbital make-up of the electronic states", "method": {"name": "r²SCAN, with Löwdin's projections of the states", "program": "our DFT code", "known_error": "In our tests on 61 crystals, our DFT code and VASP agreed within 0.05 eV on a centre and 1 point on a share nine times in ten, but another choice of orbitals often changes a share by 10 to 60% of itself, and typically moves a centre by 0.1 eV, or by 0.3 for an early metal's d and 0.7 for a metal's p."}, "notes": ["Our DFT code projects the states on free atoms' orbitals, made orthogonal by Löwdin's method, and our own script averages over energy, so counts and shares are approximate.", "A shell's centre is the mean energy of the middle 80% of its filled states, over all its element's atoms, and its marks are the means around their 10% and 90% points. Its count includes its share of the bonds, so a formally empty shell has one too.", "Energies are from the Fermi level, and states are counted down to −17 eV. A shell may have gaps between its marks, so its centre is a mean and needn't be a level. Weight in a distant band can pull a mark far out, and the centre too.", "Densities of states are of both spins, and are converged to about 5%, except beside narrow peaks and in dips. Those at the Fermi level are averaged over about 0.1 eV, so beside a steep edge they take in its tail.", "The rest of the states lies in shells that aren't named, such as most elements' outer s, or in no orbital, as between the atoms. Most metals' empty p shells aren't projected on, so their neighbours' counts and shares take in part of that weight.", "The d shell of Y is wide enough to take in part of the neighbours' states, so its weight in the filled states and at the Fermi level can be too high."], "caution": "The crystal's structure or ground state is in some doubt; see the notes after the results.", "structure": {"cell": {"a": 8.207, "c": 3.393}, "sites": [["Y", "2a", 0, 0, 0], ["Zr", "4h", 0.168, 0.668, 0.5], ["Ti", "4g", 0.3784, 0.8784, 0]], "relaxed_in": "r²SCAN", "starting_structure": "a calculated one from the Alexandria database"}, "values": {"filled_shells": {"Y 4d": {"electrons_per_atom": 2.0, "centre_eV": -1.4, "lower_mark_eV": -2.6, "upper_mark_eV": -0.3}, "Zr 4d": {"electrons_per_atom": 3.2, "centre_eV": -1.27, "lower_mark_eV": -2.4, "upper_mark_eV": -0.3}, "Ti 3d": {"electrons_per_atom": 2.9, "centre_eV": -1.12, "lower_mark_eV": -2.2, "upper_mark_eV": -0.2}}, "states_at_the_fermi_level_per_eV_per_atom": 1.02, "mean_states_per_eV_per_atom_in_ranges_from_the_fermi_level": {"−1.5 to 0 eV": 1.37, "−0.3 to 0 eV": 1.31, "0 to 0.3 eV": 1.01, "0 to 1.5 eV": 1.55}, "shares_at_the_fermi_level_percent": {"Zr 4d": 39, "Ti 3d": 36, "Y 4d": 11, "the rest": 14}, "states_at_the_fermi_level_per_eV_per_atom_of_its_element": {"Y 4d": 0.56, "Zr 4d": 1.0, "Ti 3d": 0.93}}, "ground_state": {"method": "r²SCAN", "program": "our DFT code", "energy_above_hull_meV_per_atom": 120, "magnetic_order": "antiferromagnetic"}, "notes_on_the_results": {"notes": ["Within 1.5 eV of the Fermi level the density of states, per eV and atom and averaged over about 0.1 eV, is highest (2.27) at +1.00 eV. Within 1.5 eV of the Fermi level it is lowest (0.93) at +0.35 eV.", "The remaining notes are on the crystal's structure and ground state.", "DFT often gives a metal weak moments that the real one lacks, so this one's may not be real."]}, "run_times": {"this_property": ["Our DFT code, r²SCAN single point with density of states (10 atoms, 275 k-points, 1,216-point k-mesh for the density of states, spin-polarised): 1.8 min on 16 vCPUs (Intel Xeon)."]}}